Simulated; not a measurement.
{"formula": "C8H3F2NO", "space_group": "P2_12_12_1", "property": "electric field gradients and quadrupole couplings", "method": {"name": "r²SCAN+rVV10", "program": "dft", "known_error": "In our tests on 74 crystals, 83 quadrupole couplings of various elements lay typically 10% from the measured ones, and within 25% four times in five, though small ones can be far off."}, "notes": ["The gradients are for atoms at rest. Vzz is the tensor's principal value of largest size. A coupling is the size of eQVzz/h, for the isotope's tabulated quadrupole moment Q (Stone, IAEA, INDC(NDS)-0833, 2021). A site's number counts its element's sites in the structure's order.", "Our tests had no ²H, and no ¹⁴N in a molecule. Where water or a CH₃, NH₃ or NH₄ group turns, a measured coupling is an average, and can be far smaller.", "The remaining notes are on the crystal's structure and ground state.", "In a crystal of molecules, the gap in r²SCAN+rVV10 was typically 35 to 45% narrower than by G₀W₀ in our tests."], "structure": {"cell": {"a": 3.624, "b": 6.138, "c": 28.57}, "sites": [["C", "4a", 0.0493, 0.1104, 0.0507], ["C", "4a", 0.0381, 0.0076, 0.1368], ["C", "4a", 0.1122, 0.8675, 0.1733], ["C", "4a", 0.1267, 0.9623, 0.0901], ["C", "4a", 0.133, 0.3901, 0.6166], ["C", "4a", 0.154, 0.4846, 0.6992], ["C", "4a", 0.2043, 0.2396, 0.582], ["C", "4a", 0.2258, 0.3332, 0.6625], ["H", "4a", 0.0023, 0.5432, 0.6078], ["H", "4a", 0.0422, 0.9115, 0.2089], ["H", "4a", 0.1827, 0.0683, 0.0173], ["O", "4a", 0.151, 0.7693, 0.4464], ["N", "4a", 0.0967, 0.6108, 0.7283], ["F", "4a", 0.1241, 0.6968, 0.353], ["F", "4a", 0.1078, 0.2887, 0.5381]], "relaxed_in": "r²SCAN+rVV10", "starting_structure": "a measured one from the Crystallography Open Database"}, "values": {"sites": {"C1": {"Vzz_1e21_V_per_m2": 5.09, "asymmetry": 0.39}, "C2": {"Vzz_1e21_V_per_m2": -4.25, "asymmetry": 0.63}, "C3": {"Vzz_1e21_V_per_m2": 2.37, "asymmetry": 0.47}, "C4": {"Vzz_1e21_V_per_m2": 1.41, "asymmetry": 0.2}, "C5": {"Vzz_1e21_V_per_m2": 2.21, "asymmetry": 0.43}, "C6": {"Vzz_1e21_V_per_m2": -3.38, "asymmetry": 0.04}, "C7": {"Vzz_1e21_V_per_m2": -4.33, "asymmetry": 0.62}, "C8": {"Vzz_1e21_V_per_m2": -2.15, "asymmetry": 0.72}, "H1": {"Vzz_1e21_V_per_m2": 2.76, "asymmetry": 0.07, "isotope": "2H", "quadrupole_coupling_size_MHz": 0.191, "highest_NQR_line_MHz": 0.146}, "H2": {"Vzz_1e21_V_per_m2": 2.78, "asymmetry": 0.08, "isotope": "2H", "quadrupole_coupling_size_MHz": 0.192, "highest_NQR_line_MHz": 0.148}, "H3": {"Vzz_1e21_V_per_m2": 2.42, "asymmetry": 0.04, "isotope": "2H", "quadrupole_coupling_size_MHz": 0.167, "highest_NQR_line_MHz": 0.127}, "O": {"Vzz_1e21_V_per_m2": -19.2, "asymmetry": 0.37, "isotope": "17O", "quadrupole_coupling_size_MHz": 11.9, "highest_NQR_line_MHz": 3.48}, "N": {"Vzz_1e21_V_per_m2": -8.44, "asymmetry": 0.05, "Vzz_axis": "towards a neighbouring C", "isotope": "14N", "quadrupole_coupling_size_MHz": 4.17, "highest_NQR_line_MHz": 3.18}, "F1": {"Vzz_1e21_V_per_m2": 27.8, "asymmetry": 0.28}, "F2": {"Vzz_1e21_V_per_m2": 27.7, "asymmetry": 0.22}}}, "ground_state": {"method": "r²SCAN+rVV10", "program": "dft", "energy_above_hull_meV_per_atom": 391, "magnetic_order": "none"}, "notes_on_the_results": {"notes": ["Among the atoms of N, Vzz lies along 4 different directions.", "By Löwdin's projections, N's p orbital along the axis of Vzz holds 1.50 electrons, and the two across it 1.09 each on average. These counts move charge from anions to cations, so they compare only between sites with like neighbours, and to about 0.03 electron. In our tests such counts followed large changes of a gradient, but not always those of about 10%.", "The remaining notes are on the crystal's structure and ground state.", "Its volume ends 5% smaller than in the measured structure from which it began. The calculation leaves out thermal and zero-point expansion."]}, "run_times": {"this_property": ["r²SCAN+rVV10 single point with electric field gradients (60 atoms, 64 k-points): 50 s on 16 vCPUs (Intel Xeon).", "r²SCAN+rVV10 single point (60 atoms, 64 k-points): 69 s on 16 vCPUs (Intel Xeon).", "Together these used 32 vCPU-minutes."]}}